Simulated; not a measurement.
{"formula": "Cs4LaAc3S8", "space_group": "R-3m", "property": "electric field gradients and quadrupole couplings", "method": {"name": "r²SCAN+rVV10", "program": "dft", "known_error": "In our tests on 74 crystals, 83 quadrupole couplings of various elements lay typically 10% from the measured ones, and within 25% four times in five, though small ones can be far off."}, "notes": ["The gradients are for atoms at rest. Vzz is the tensor's principal value of largest size. A coupling is the size of eQVzz/h, for the isotope's tabulated quadrupole moment Q (Stone, IAEA, INDC(NDS)-0833, 2021). A site's number counts its element's sites in the structure's order.", "We haven't compared a gradient at Ac with measurement, so the known error doesn't cover it.", "The values leave out spin–orbit coupling.", "The remaining notes are on the crystal's structure and ground state.", "The gap in r²SCAN+rVV10 is typically 20 to 30% too narrow, by our tests."], "values": {"sites": {"Cs1": {"Vzz_1e21_V_per_m2": -10.5, "asymmetry": 0.0, "isotope": "133Cs", "quadrupole_coupling_size_MHz": 0.868, "highest_NQR_line_MHz": 0.186}, "Cs2": {"Vzz_1e21_V_per_m2": -11.9, "asymmetry": 0.1, "isotope": "133Cs", "quadrupole_coupling_size_MHz": 0.987, "highest_NQR_line_MHz": 0.211}, "La": {"Vzz_1e21_V_per_m2": 5.92, "asymmetry": 0.0, "Vzz_axis": "along c", "isotope": "139La", "quadrupole_coupling_size_MHz": 29.5, "highest_NQR_line_MHz": 6.32}, "Ac": {"Vzz_1e21_V_per_m2": 16.4, "asymmetry": 0.17}, "S1": {"Vzz_1e21_V_per_m2": 0.43, "asymmetry": 0.0, "isotope": "33S", "quadrupole_coupling_size_MHz": 0.716, "highest_NQR_line_MHz": 0.358}, "S2": {"Vzz_1e21_V_per_m2": 0.63, "asymmetry": 0.47, "isotope": "33S", "quadrupole_coupling_size_MHz": 1.06, "highest_NQR_line_MHz": 0.549}}}, "structure": {"cell": {"a": 8.835, "c": 24.16}, "sites": [["Cs", "3a", 0, 0, 0], ["Cs", "9e", 0.5, 0, 0], ["La", "3b", 0, 0, 0.5], ["Ac", "9d", 0.5, 0, 0.5], ["S", "6c", 0, 0, 0.232], ["S", "18h", 0.1633, 0.8367, 0.5642]], "relaxed_in": "r²SCAN+rVV10", "starting_structure": "a calculated one from the Alexandria database"}, "ground_state": {"method": "r²SCAN+rVV10", "program": "dft", "energy_above_hull_meV_per_atom": 3, "magnetic_order": "none"}, "run_times": {"this_property": ["r²SCAN+rVV10 single point with electric field gradients (16 atoms, 108 k-points): 23 s on 16 vCPUs (Intel Xeon)."]}}